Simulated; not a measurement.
{"material": "amorphous SiO₂/largely crystalline HfO₂ with an oxide layer of 75% Th and 25% Al", "family": "dipole layers between amorphous silica and largely crystalline hafnia", "design": {"dopant": "Th", "codopant": "Al", "share": 25}, "added_cations_1e14_per_cm2": {"Al": 1.81, "Th": 5.44}, "method": "Learned potentials made this structure. NEP89 quenched the two films, and PET-MAD relaxed them, and then, with every mass set to 25 u, melted the middle of the stack at 5000 K, held it at 3200 K for 4.5 ps, cooled it to 1400 K in 9 ps and then to 100 K, and relaxed it. r²SCAN at 500 eV (PAW, Γ point, dipole correction) then relaxed it for up to 12 steps, towards 0.12 eV/Å. Atoms tagged 0 stayed where the potentials put them, and those tagged 2 moved as one body. The undoped stacks' and crystalline oxides' values were calculated beforehand in the DFT code, with the same PAW files. A threshold shift is the vacuum step of a blank, which is the same stack with a layer of HfO₂, less this stack's.", "check_against_measurements": "This method missed its check: for six elements, differences between mean shifts were 0.32 V off, where 0.25 was allowed and predicting no change gives 0.44. That supports a large change's direction, and not its size. The other quantities are unchecked. Measured with Al alone, in other stacks: +40 mV for each 10¹⁴/cm² (Suarez-Segovia et al., IEEE Electron Device Letters), and +0.12 V for 0.56 nm of its oxide (Zheng et al., IEEE Transactions on Electron Devices, 2022). No measured shift was compared for Th.", "limits": "There is no silicon channel, gate metal or fixed charge, and the layer was put at the interface by hand. The potentials have no explicit long-range electrostatics. PET-MAD's energies favour large dipoles more than r²SCAN's do, so it probably exaggerates differences between layers. The slab's free faces can set its gap. The melt's height is fixed by an assumed volume for each oxide, which the added thickness mostly repeats.", "note": "This is one small glass. Its step scatters from glass to glass by 0.6 to 1.2 V, depending on the layer, so only the mean of many is a prediction. A state's shares are as the DFT code divides it among the atoms, and another division would give other shares.", "zero_of_the_shifts": "The blank only adds HfO₂ to HfO₂, which should shift nothing, yet its vacuum step lies 0.26 ± 0.05 V from that of the stack with no layer, for an unknown cause. So the zero of these shifts is unsure by about that much, and those from the blank were mostly more negative than the measured ones. This layer's mean shift is negative from the blank and positive from the stack with no layer, so the calculation doesn't show which way it moves a threshold.", "threshold_shift_of_all_cells_V": {"mean": -0.252, "standard_error": 0.064, "cells": 127, "mean_from_the_stack_with_no_layer": 0.019}, "r2SCAN": {"vacuum_step_hafnia_less_silica_eV": -1.881, "slab_gap_eV": 3.967, "highest_filled_state_shares": {"O": 0.92, "Si": 0.01, "Hf": 0.01, "Th": 0.06, "Al": 0.0}, "lowest_empty_state_shares": {"O": 0.45, "Si": 0.0, "Hf": 0.54, "Th": 0.0, "Al": 0.0}, "threshold_shift_V": 0.04, "largest_force_left_eV_per_angstrom": 0.093, "dopants": {"Al": {"effective_coordination_number": 4.2, "oxygen_bond_angstrom": 1.811, "share_of_its_oxygens_on_Si": 0.33, "share_of_its_oxygens_on_Hf": 0.56}, "Th": {"effective_coordination_number": 5.53, "oxygen_bond_angstrom": 2.337, "share_of_its_oxygens_on_Si": 0.2, "share_of_its_oxygens_on_Hf": 0.73}}, "Si_O_Si_bridges": 43, "oxygens_on_one_Si": 10, "O_O_bonds": 0}, "structure_from_the_learned_potentials": {"cell_angstrom": [10.5, 10.5, 30.0], "elements": "O Si O Si O O Si Si O Si O Si O O O O Si O O O O Si Si O O O Si O O O O O Si O O O O Si O O O O Si O O Si Si Si O O O Si O O Si O O O O O O Si Si O O O O O Si Si Si Si O Hf O O Hf O O O Hf Hf O O O Hf O Hf O Hf O O Hf O O O O Hf O O O O O Hf Hf O O Hf Hf O O Hf Hf O Hf O O Hf O O O O O O O O Hf O Hf O Hf O O O O O O Hf O O O Hf Hf Hf O O Th O O Th Al O O Th O Th O O O O Th O O Al Th O O", "tags": "00111000011111000101011110011001010101110110101111110011011000000000001111222222211212111121222212111111212122222222212111122221112212121111211111111111111111111111111", "positions_angstrom": [[10.264, 2.8, 5.696], [2.263, 7.018, 7.24], [6.998, 3.28, 11.666], [7.936, 2.059, 11.198], [3.942, 7.424, 11.09], [3.798, 2.827, 8.485], [10.419, 5.594, 7.736], [8.931, 3.667, 6.205], [3.517, 6.931, 6.237], [5.113, 8.198, 11.85], [4.236, 1.132, 10.317], [3.629, 2.642, 10.097], [8.22, 5.458, 12.742], [5.514, 9.492, 11.016], [2.628, 7.058, 8.821], [5.298, 7.05, 8.061], [6.586, 6.3, 8.653], [0.462, 0.071, 11.437], [7.691, 7.498, 8.718], [8.875, 6.901, 10.907], [1.378, 5.684, 7.057], [1.645, 4.253, 11.713], [3.193, 8.982, 14.205], [9.072, 2.488, 10.143], [2.148, 3.024, 10.702], [4.754, 1.205, 6.544], [3.985, 2.627, 6.881], [6.944, 1.035, 10.442], [5.158, 2.683, 13.63], [5.816, 10.239, 8.514], [1.142, 0.468, 6.326], [1.65, 9.138, 13.666], [9.658, 3.0, 8.766], [4.532, 8.724, 13.303], [2.437, 2.69, 6.332], [6.878, 3.69, 15.365], [10.167, 6.987, 8.512], [7.505, 6.307, 11.541], [4.552, 3.625, 11.008], [6.247, 0.897, 16.902], [7.506, 3.908, 5.418], [1.402, 8.235, 10.749], [5.604, 0.256, 10.047], [3.308, 9.922, 7.636], [0.028, 4.45, 11.854], [5.055, 7.336, 6.474], [0.539, 9.54, 10.22], [9.074, 7.648, 9.499], [6.639, 5.743, 10.22], [8.661, 1.511, 12.514], [9.484, 9.138, 9.889], [5.545, 3.59, 12.268], [1.452, 8.335, 6.732], [1.031, 9.946, 8.733], [2.499, 7.087, 10.424], [2.117, 4.004, 13.265], [5.306, 8.948, 6.25], [2.155, 5.64, 11.037], [6.472, 7.395, 12.179], [5.923, 6.235, 5.608], [10.247, 4.506, 8.918], [1.723, 9.815, 7.311], [6.281, 4.722, 6.18], [6.855, 5.044, 7.669], [4.933, 3.802, 6.252], [8.547, 2.899, 7.587], [9.44, 5.187, 6.515], [0.447, 2.175, 8.181], [0.943, 2.064, 6.611], [4.836, 10.209, 7.209], [5.509, 4.042, 14.602], [9.792, 5.199, 13.121], [4.364, 3.923, 20.884], [9.635, 9.95, 17.052], [0.693, 6.344, 24.518], [0.688, 8.785, 24.58], [9.442, 2.397, 24.157], [2.438, 6.393, 22.56], [4.188, 6.342, 24.517], [2.439, 1.145, 22.575], [2.438, 7.639, 24.149], [6.347, 3.507, 20.216], [7.968, 2.52, 20.823], [9.439, 9.118, 22.766], [9.044, 0.826, 15.667], [5.941, 2.397, 24.157], [7.198, 3.761, 18.49], [5.576, 7.889, 20.331], [0.812, 7.848, 20.763], [2.037, 6.415, 20.294], [5.936, 6.397, 22.559], [9.786, 5.985, 19.389], [0.692, 4.98, 23.041], [2.439, 3.863, 22.76], [7.69, 8.785, 24.582], [0.69, 3.542, 24.576], [7.814, 9.041, 16.833], [9.439, 7.641, 24.15], [10.408, 3.735, 17.064], [3.605, 7.677, 20.54], [3.658, 0.148, 17.887], [2.255, 5.014, 18.713], [8.125, 9.933, 20.884], [1.378, 3.291, 18.409], [4.19, 10.232, 23.058], [2.452, 2.793, 16.747], [9.442, 6.393, 22.563], [1.252, 3.673, 15.042], [7.691, 10.233, 23.06], [5.941, 3.868, 22.762], [7.691, 1.1, 24.534], [2.44, 2.395, 24.158], [0.69, 10.232, 23.058], [9.443, 3.863, 22.758], [7.693, 4.979, 23.039], [0.693, 1.098, 24.534], [4.188, 8.784, 24.578], [9.303, 8.21, 20.486], [4.191, 1.098, 24.533], [5.749, 9.332, 19.056], [1.589, 5.557, 15.946], [7.557, 5.021, 20.979], [5.311, 6.613, 18.743], [5.941, 9.122, 22.77], [7.693, 3.542, 24.572], [5.94, 1.149, 22.575], [5.939, 7.64, 24.149], [8.904, 0.85, 18.363], [9.241, 1.048, 20.329], [3.904, 10.441, 20.93], [4.189, 4.979, 23.041], [2.439, 9.118, 22.767], [2.064, 7.502, 18.354], [9.44, 1.144, 22.577], [9.858, 8.626, 18.64], [7.688, 6.345, 24.512], [0.818, 4.869, 21.034], [3.649, 1.986, 20.847], [0.429, 10.43, 20.816], [5.29, 1.801, 19.577], [4.189, 3.54, 24.574], [9.41, 4.385, 20.481], [2.486, 0.842, 16.315], [6.954, 7.439, 17.702], [3.705, 10.239, 15.088], [4.463, 4.688, 15.645], [10.033, 0.19, 13.467], [0.092, 6.547, 13.587], [5.524, 7.817, 16.28], [3.67, 6.334, 16.886], [5.347, 0.438, 18.383], [5.588, 4.95, 13.195], [0.059, 8.346, 15.856], [6.445, 9.815, 15.208], [1.081, 0.078, 17.462], [8.142, 2.693, 16.805], [2.273, 1.855, 19.548], [9.929, 4.149, 14.392], [8.039, 9.578, 13.897], [1.182, 1.563, 14.826], [10.385, 6.418, 17.296], [8.232, 6.195, 16.963], [2.83, 7.622, 15.068], [1.038, 7.622, 14.546], [2.187, 9.625, 19.508], [7.543, 7.486, 19.815], [10.27, 2.81, 19.624]]}, "structure_after_r2SCAN": {"cell_angstrom": [10.5, 10.5, 30.0], "elements": "O Si O Si O O Si Si O Si O Si O O O O Si O O O O Si Si O O O Si O O O O O Si O O O O Si O O O O Si O O Si Si Si O O O Si O O Si O O O O O O Si Si O O O O O Si Si Si Si O Hf O O Hf O O O Hf Hf O O O Hf O Hf O Hf O O Hf O O O O Hf O O O O O Hf Hf O O Hf Hf O O Hf Hf O Hf O O Hf O O O O O O O O Hf O Hf O Hf O O O O O O Hf O O O Hf Hf Hf O O Th O O Th Al O O Th O Th O O O O Th O O Al Th O O", "tags": "00111000011111000101011110011001010101110110101111110011011000000000001111222222211212111121222212111111212122222222212111122221112212121111211111111111111111111111111", "positions_angstrom": [[10.264, 2.8, 5.696], [2.263, 7.018, 7.24], [6.919, 3.171, 11.51], [7.932, 1.959, 11.188], [3.888, 7.15, 11.1], [3.798, 2.827, 8.485], [10.419, 5.594, 7.736], [8.931, 3.667, 6.205], [3.517, 6.931, 6.237], [5.046, 8.021, 11.752], [4.299, 1.121, 10.339], [3.618, 2.592, 10.076], [8.171, 5.294, 12.67], [5.361, 9.294, 10.86], [2.628, 7.058, 8.821], [5.298, 7.05, 8.061], [6.586, 6.3, 8.653], [0.585, 0.09, 11.354], [7.691, 7.498, 8.718], [8.853, 6.858, 10.91], [1.378, 5.684, 7.057], [1.561, 4.117, 11.609], [3.092, 8.846, 14.049], [9.018, 2.396, 10.081], [2.107, 2.896, 10.635], [4.754, 1.205, 6.544], [3.985, 2.627, 6.881], [6.977, 0.786, 10.599], [5.088, 2.507, 13.451], [5.816, 10.239, 8.514], [1.142, 0.468, 6.326], [1.547, 8.874, 13.54], [9.658, 3.0, 8.766], [4.448, 8.609, 13.162], [2.437, 2.69, 6.332], [6.716, 3.463, 15.346], [10.167, 6.987, 8.512], [7.491, 6.23, 11.52], [4.468, 3.663, 10.952], [6.239, 0.654, 16.495], [7.506, 3.908, 5.418], [1.407, 8.178, 10.741], [5.602, 0.161, 10.065], [3.308, 9.922, 7.636], [-0.061, 4.201, 11.781], [5.055, 7.336, 6.474], [0.579, 9.497, 10.202], [9.072, 7.626, 9.514], [6.623, 5.709, 10.197], [8.701, 1.528, 12.518], [9.51, 9.101, 9.94], [5.498, 3.502, 12.17], [1.452, 8.335, 6.732], [1.031, 9.946, 8.733], [2.433, 6.973, 10.405], [2.079, 3.903, 13.15], [5.306, 8.948, 6.25], [1.968, 5.529, 10.921], [6.429, 7.296, 12.175], [5.923, 6.235, 5.608], [10.247, 4.506, 8.918], [1.723, 9.815, 7.311], [6.281, 4.722, 6.18], [6.855, 5.044, 7.669], [4.933, 3.802, 6.252], [8.547, 2.899, 7.587], [9.44, 5.187, 6.515], [0.447, 2.175, 8.181], [0.943, 2.064, 6.611], [4.836, 10.209, 7.209], [5.388, 3.798, 14.51], [9.741, 5.0, 13.036], [4.372, 3.482, 20.596], [9.572, 9.637, 16.835], [0.7, 5.886, 24.196], [0.695, 8.328, 24.257], [9.449, 1.94, 23.834], [2.446, 5.935, 22.237], [4.195, 5.885, 24.194], [2.447, 0.688, 22.253], [2.446, 7.181, 23.826], [6.393, 3.106, 19.972], [7.884, 2.052, 20.664], [9.446, 8.66, 22.444], [9.166, 0.617, 15.49], [5.949, 1.94, 23.835], [7.675, 3.446, 18.462], [5.522, 7.884, 20.074], [0.802, 7.495, 20.509], [2.062, 6.087, 20.052], [5.943, 5.939, 22.236], [9.668, 5.789, 19.236], [0.699, 4.522, 22.719], [2.447, 3.406, 22.437], [7.698, 8.328, 24.259], [0.697, 3.084, 24.253], [7.788, 8.766, 16.478], [9.446, 7.184, 23.827], [10.437, 3.629, 17.027], [3.615, 7.358, 20.282], [3.627, -0.127, 17.621], [2.369, 4.779, 18.452], [8.056, 9.521, 20.628], [1.411, 3.066, 18.367], [4.197, 9.774, 22.735], [2.375, 2.588, 16.652], [9.45, 5.936, 22.24], [1.281, 3.53, 14.918], [7.698, 9.776, 22.737], [5.948, 3.41, 22.44], [7.698, 0.642, 24.212], [2.447, 1.938, 23.835], [0.697, 9.774, 22.736], [9.451, 3.406, 22.435], [7.7, 4.522, 22.716], [0.7, 0.641, 24.212], [4.195, 8.326, 24.255], [9.26, 7.727, 20.247], [4.198, 0.64, 24.21], [5.83, 9.077, 18.558], [1.474, 5.556, 15.612], [7.536, 4.637, 20.713], [5.207, 6.46, 18.439], [5.948, 8.664, 22.447], [7.7, 3.085, 24.25], [5.948, 0.692, 22.253], [5.946, 7.182, 23.826], [8.761, 0.537, 18.098], [9.195, 0.652, 20.056], [4.074, 9.959, 20.595], [4.197, 4.522, 22.718], [2.446, 8.66, 22.444], [2.025, 7.254, 18.117], [9.448, 0.687, 22.254], [9.762, 8.331, 18.434], [7.695, 5.887, 24.19], [0.813, 4.442, 20.632], [3.756, 1.536, 20.553], [0.417, 10.065, 20.524], [5.342, 1.472, 19.191], [4.196, 3.083, 24.251], [9.301, 4.007, 20.033], [2.406, 0.659, 16.145], [6.87, 7.256, 17.475], [3.586, 10.144, 14.86], [4.218, 4.345, 15.473], [10.064, 0.044, 13.318], [0.047, 6.353, 13.403], [5.509, 7.537, 15.973], [3.679, 6.159, 16.697], [5.348, 0.17, 17.946], [5.562, 4.8, 13.178], [0.01, 8.054, 15.71], [6.418, 9.497, 14.857], [1.027, -0.21, 17.248], [8.214, 2.411, 16.522], [2.321, 1.518, 19.338], [9.901, 3.979, 14.344], [8.096, 9.42, 13.626], [1.177, 1.451, 14.651], [10.253, 6.146, 17.075], [8.124, 5.945, 16.776], [2.863, 7.506, 14.956], [1.068, 7.248, 14.484], [2.099, 9.271, 19.196], [7.386, 7.181, 19.617], [10.265, 2.349, 19.419]]}, "run_times": ["melt and quench of 2 cells with the learned potential PET-MAD, 64 runs (167 atoms): 3,600 to 5,682 s each on 4 vCPUs (AMD EPYC).", "r²SCAN relaxation, 127 runs (167 atoms): 162 to 1,112 s each on 16 vCPUs (AMD EPYC, Intel Xeon).", "HSE06 single point, 4 runs (167 atoms): 688 to 862 s each on 16 vCPUs (AMD EPYC, Intel Xeon)."]}